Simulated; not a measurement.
{"formula": "Cs3Mo2Br9", "space_group": "P6_3/mmc", "property": "magnetic ground state among collinear orders", "method": {"name": "r²SCAN+U+rVV10 (U = 2.7 eV on Mo)", "program": "dft", "known_error": "On oxides and halides with a U in our tests, it told rightly whether a magnet has a net moment or is an antiferromagnet in 158 of 184, missed measured ordered moments by 0.3 μB on average, and gave an order to 10 of 11 that really have none. Its competing phases and elements may have used one too. Put on one zero, their energies agreed within 0.13 meV per atom in nine of ten, but about one magnetic run in fifty ended in another state."}, "notes": ["The moments are spins alone, and a site's is that within a sphere whose radius is about 0.4 of its atom's shortest bond. That holds only a third to three quarters of a 4d or 5d ion's spin."], "caution": "Some of these results are doubtful; see the notes after them.", "structure": {"cell": {"a": 7.562, "c": 18.949}, "sites": [["Cs", "2b", 0, 0, 0.25], ["Cs", "4f", "1/3", "2/3", 0.0732], ["Mo", "4f", "1/3", "2/3", 0.6621], ["Br", "6h", 0.5046, 0.0092, 0.25], ["Br", "12k", 0.17, 0.34, 0.5878]], "relaxed_in": "r²SCAN+U+rVV10 (U = 2.7 eV on Mo)", "starting_structure": "a measured one from the Crystallography Open Database"}, "values": {"magnetic_order": "antiferromagnetic", "kind_of_order_is_decided_in_this_method": true, "net_moment_μB_per_formula_unit": 0.0, "site_moments_μB": {"Mo": [2.23, -2.23]}, "list_of_orders": [{"order": "the ground state's order (spins opposed in all of the Mo–Mo pairs at 3.33 Å and 2/3 at 7.54 Å)", "energy_meV_per_magnetic_atom": -52}, {"order": "spins opposed in all of the Mo–Mo pairs at 3.33 Å and all at 7.54 Å", "energy_meV_per_magnetic_atom": -51}, {"order": "spins opposed in all of the Mo–Mo pairs at 3.33 Å and none at 7.54 Å", "energy_meV_per_magnetic_atom": -50}, {"order": "spins opposed in none of the Mo–Mo pairs at 3.33 Å and 1/3 at 7.54 Å", "energy_meV_per_magnetic_atom": -2.2}, {"order": "parallel spins", "energy_meV_per_magnetic_atom": 0}]}, "ground_state": {"method": "r²SCAN+U+rVV10", "program": "dft", "energy_above_hull_meV_per_atom": 0}, "notes_on_the_results": {"notes": ["By their coarse meshes of k-points, the list's energies can be several meV off.", "Spins are opposed in all of the Mo–Mo pairs at 3.33 Å. The spins form alternating (102) layers, 1.8 Å apart.", "This is the lowest state found from 16 collinear starts. The list's distances and energies, per Mo, are from rougher runs with fewer k-points, on one structure close to the final one. With the two compared states relaxed and with the full k-points, this state lies 36 meV per Mo below parallel spins. The list leaves out further states, from −1.7 up.", "The gap in r²SCAN+U+rVV10 may be too narrow, but a U on Mo or W can also open a gap in a crystal that is really a metal.", "A U works against bonds between atoms of Mo or W, and favours moments in their place: in our tests with r²SCAN, it removed the pairs of MoO₂'s measured structure, and took the real La₂Mo₂O₇ from 9 to 67 meV per atom above the hull. Here such atoms have moments and lie near enough to bond, so those moments, the structure and any gap may be false, and the crystal may seem more stable than it is."]}}